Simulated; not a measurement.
{"formula": "Cu2MgSiS4", "space_group": "Pmn2_1", "property": "the band gap in LAK, TASK, mTASK or HLE17, semilocal stand-ins for a hybrid", "method": {"name": "a meta-GGA made for gaps, starting from the crystal as relaxed in r²SCAN", "program": "VASP 6.6.1", "settings": {"functional": "mTASK"}, "run_in": "mTASK", "in_general": "Each meta-GGA is self-consistent on the ground state's structure and magnetic order, without spin–orbit coupling. Against measured gaps, our mean signed errors for s–p semiconductors and for insulators over 4.5 eV were: TASK +0.1 and −0.5 eV, mTASK +0.4 and +0.5, LAK −0.2 and −2.4, HLE17 −0.3 and −1.7, and r²SCAN −0.6 and −2.5. All were low for oxides with empty d shells, and TASK averaged −0.7 in oxides and fluorides. VASP gives the levels, and our own scripts find the band edges. Any check in GPAW calls Libxc through a wrapper of our own for LAK and HLE17, and makes some of its PAW files afresh."}, "values": {"band_gap_in_mTASK_in_eV": 3.21, "excess_of_the_least_direct_gap_over_the_band_gap_in_mTASK_in_eV": 0.15}, "structure": {"cell": {"a": 7.543, "b": 6.406, "c": 6.17}, "sites": [["Cu", "4b", 0.2479, 0.1766, 0], ["Mg", "2a", 0, 0.3439, 0.4897], ["Si", "2a", 0, 0.678, 0.9919], ["S", "2a", 0, 0.3587, 0.889], ["S", "2a", 0, 0.6953, 0.3389], ["S", "4b", 0.2284, 0.8379, 0.8691]], "relaxed_in": "r²SCAN", "starting_structure": "a measured one from the Crystallography Open Database"}, "notes_on_the_results": {"notes": ["Band gap in mTASK, by VASP, on the structure that r²SCAN gave: 3.21 eV, indirect, from Γ to a point near k = (0, 0, 0.33). The least direct gap is 3.36 eV, at the zone-boundary point k = (0, 0.5, 0). Here k is in the reciprocal axes of the conventional cell.", "Band gap in r²SCAN itself, by our DFT code in the ground state: 2.22 eV, direct, at Γ."]}, "run_times": {"this_calculation": ["VASP, mTASK ground state and band-edge search (16 atoms, 36 k-points): 14 min on 16 vCPUs (AMD EPYC)."]}}